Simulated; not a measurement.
{"formula": "Rb2CoF5", "space_group": "Pmmm", "property": "relaxed structure and formation energy", "method": {"name": "r²SCAN+U (U = 2.3 eV on Co)", "program": "dft", "known_error": "On oxides and halides with a U in our tests, it missed measured formation enthalpies by 0.03 eV per atom and volumes by 1% on average. Its competing phases and elements may have used any of our builds. Put on one zero, their energies agreed within 0.13 meV per atom in nine of ten, but about one magnetic run in fifty ended in another state."}, "notes": ["A learned potential took the relaxation's first steps, and DFT finished it. No distortion of lower symmetry was looked for, except any that an order of spins or orbitals brings, so the crystal may be unstable against one.", "The hull is built from a list of measured and predicted phases of these elements, in the same method. Most of those were relaxed by a learned potential and then loosely by DFT, which in a few left the potential's cell as it was.", "The energies of the metals with a U, and of O₂, F₂ and Cl₂, each have a shift that is fitted to measured formation enthalpies.", "In our tests on fluorides of Cr and Co, the method favoured the metal's higher valence by about 0.2 eV per metal atom, which bears on the energy above the hull.", "A label such as Rb1 counts that element's sites, in the structure's order.", "The formation energy is relative to bcc Rb, Co's fitted energy and F₂'s fitted energy.", "Our list of phases has no other structure of this formula, so none was compared.", "Its gap is called direct or indirect in the zone of the magnetic cell, which is twice as large as the crystal's primitive cell and folds its bands.", "In our tests on five chlorides and bromides, the gap in r²SCAN with a U was up to 1.5 eV too narrow. We have tested no fluoride, whose gap may be several eV too narrow.", "r²SCAN+U can choose the wrong magnetic order, or give one to a crystal that really has none.", "With a U, an order of the d orbitals can distort a crystal far more than it really does."], "caution": "Some of these results are doubtful; see the notes after them.", "values": {"formation_energy_eV_per_atom": -2.669, "energy_above_hull_meV_per_atom": 0, "band_gap_eV": 2.43, "gap_is_direct": true, "least_direct_gap_eV": 2.43, "density_g_per_cm3": 3.61, "volume_Å3_per_atom": 18.67, "magnetic_order": "antiferromagnetic", "kind_of_order_is_decided_in_this_method": true, "net_moment_μB_per_formula_unit": 0.0, "dimensions_of_bonding": 3, "is_polar": false, "nearest_neighbours_Å": {"Co–F": 1.89, "Rb–F": 2.94}, "neighbours": {"Rb1": "10 F (8 at 2.94 and 2 at 3.10 Å)", "Rb2": "10 F (8 at 2.96 and 2 at 3.05 Å)", "Co": "6 F (4 at 1.89 and 2 at 1.97 Å) [CoF₆ octahedron]", "F1": "2 Co at 1.97 Å (180° apart) and 4 Rb (2 at 3.05 and 2 at 3.10 Å)", "F2": "1 Co at 1.89 Å and 4 Rb (2 at 2.94 and 2 at 2.96 Å)"}, "shortest_distances_of_other_pairs_Å": {"Rb–Co": 3.63, "Rb–Rb": 3.95, "Co–Co": 3.95}, "lowest_mixture_of_other_formulas": [{"formula": "Rb3CoF6", "space_group": "P-1", "share_of_atoms": 0.625, "formation_energy_eV_per_atom": -2.726, "structure_is_from": "OQMD"}, {"formula": "RbCoF4", "space_group": "Pbcm", "share_of_atoms": 0.375, "formation_energy_eV_per_atom": -2.536, "structure_is_by_analogy": true}], "energy_above_that_mixture_meV_per_atom": -15}, "structure": {"cell": {"a": 3.946, "b": 6.106, "c": 6.199}, "sites": [["Rb", "1a", 0, 0, 0], ["Rb", "1g", 0, 0.5, 0.5], ["Co", "1d", 0.5, 0, 0.5], ["F", "1c", 0, 0, 0.5], ["F", "4v", 0.5, 0.2156, 0.2813]], "relaxed_in": "r²SCAN+U (U = 2.3 eV on Co)", "before_relaxation": {"source": "a calculated one from the Alexandria database", "space_group": "P4/mmm", "cell": {"a": 6.249, "c": 3.845}, "sites": [["Rb", "2e", 0, 0.5, 0.5], ["Co", "1a", 0, 0, 0], ["F", "1b", 0, 0, 0.5], ["F", "4j", 0.2108, 0.2108, 0]]}}, "notes_on_the_results": {"notes": ["The crystal's structure is within 0.1 Å of space group P4/mmm.", "The crystal's relaxation began in space group P4/mmm with 8 atoms in the primitive cell, and didn't keep that symmetry.", "Through its 6 F, Co shares corners with 2 Co (Co–F–Co 180°). That count leaves out Rb.", "Occupations of the d shells' natural orbitals, out of 1 for each spin, with U = 2.3 eV on Co: Co, majority 1.00 × 3, 0.99 × 2 and minority 1.00, 0.31, 0.22, 0.11 × 2.", "The electrons with a U may settle in several states, and this is the lowest that a search found in this cell. The orbitals with a U have less symmetry than the starting structure, and the atoms were free to follow."]}, "run_times": {"relaxation_and_ground_state": ["The learned potential PET-OMat, first guess at the structure, which DFT may not use (8 atoms): 10 s on 4 vCPUs (Intel Xeon).", "r²SCAN+U single point (8 atoms, 72 k-points, spin-polarised): 14 s on 4 vCPUs (Intel Xeon).", "r²SCAN+U search for the lowest filling of the orbitals, 3 runs (spin-polarised, light settings): from 7 s (16 atoms, 2×2×2 k-mesh) to 1.9 min (8 atoms, 16 k-points) on 4 vCPUs, summing to 2.3 min.", "r²SCAN+U single point, 21 runs: from 3 s (8 atoms, 48 k-points, light settings) to 15 s (8 atoms, 72 k-points, spin-polarised) on 4 vCPUs, summing to 3.1 min.", "r²SCAN+U relaxation, 5 runs (8 atoms): from 8 s (60 k-points, 6 steps) to 33 s (60 k-points, spin-polarised, 5 steps) on 4 vCPUs, summing to 92 s.", "r²SCAN+U relaxation, 2 runs (spin-polarised): 11 s (8 atoms, 250 k-points, 2 steps) and 13 s (16 atoms, 5×5×5 k-mesh, 5 steps) on 16 vCPUs (AMD EPYC).", "r²SCAN+U single point with band energies, 2 runs (16 atoms, 5×5×5 k-mesh, spin-polarised): 10 s (bands at 18 k-points) and 15 s (bands at 52 k-points) on 16 vCPUs (AMD EPYC).", "Together these used 42 vCPU-minutes."]}}